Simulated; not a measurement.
{"formula": "SmAlO3", "space_group": "Pnma", "property": "the elastic constants, and the bulk, shear and Young's moduli", "method": {"name": "small strains, starting from the crystal as relaxed in MS2", "program": "VASP 6.6.1", "run_in": "MS2", "as_run": ["VASP strained the relaxed crystal, in MS2."], "in_general": "The cell is strained slightly along each independent direction, its atoms are relaxed, and the elastic constants are read from the stresses, in the ground state's own method and magnetic order. The moduli are Hill's means for a dense polycrystal at 0 K. They say how a perfect crystal gives at first, and nothing of when it yields or breaks. Our DFT code, VASP or ABINIT gives the forces and stresses, and our own scripts fit the constants to them. Outside our DFT code they also relax the atoms, and they correct VASP's stress for its cutoff.", "caveats": ["Our PAW files hold the 4f electrons of Sm in the core, as those of a trivalent ion, so its 4f moments and levels are left out unless a method treats that shell by name."]}, "notes": ["VASP strained the relaxed crystal, in MS2."], "values": {"bulk_modulus_in_GPa": 199, "shear_modulus_in_GPa": 122, "Young's_modulus_in_GPa": 304}, "structure": {"cell": {"a": 5.275, "b": 7.455, "c": 5.265}, "sites": [["Sm", "4c", 0.0302, 0.25, 0.492], ["Al", "4a", 0, 0, 0], ["O", "4c", 0.4887, 0.25, 0.5707], ["O", "8d", 0.2221, 0.5379, 0.7231]], "relaxed_in": "MS2", "starting_structure": "a measured one from the Crystallography Open Database"}, "notes_on_the_results": {"notes": ["Elastic constants in GPa (atoms relaxed under strains of about 1%, x along a and y in the plane of a and b): C₁₁ = 315, C₁₂ = 108, C₁₃ = 118, C₂₂ = 332, C₂₃ = 154, C₃₃ = 405, C₄₄ = 146, C₅₅ = 103, C₆₆ = 146.", "A polycrystal, by Hill's mean: bulk modulus 199 GPa, shear modulus 122 GPa, Young's modulus 304 GPa, Poisson's ratio 0.25."]}, "run_times": {"this_calculation": ["The learned potential PET-OMat, finite-difference Hessian to precondition DFT's relaxation, 7 runs (20 atoms): 10 to 16 s each on 4 vCPUs (AMD EPYC), summing to 86 s.", "VASP, MS2 relaxation in a fixed cell for the elastic constants, 7 runs (20 atoms, 96 k-points): from 3.3 min to 7.3 min (both of those: 3 steps) on 16 vCPUs, summing to 40 min.", "Together these used 11 vCPU-hours."]}}